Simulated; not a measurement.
{"formula": "CaB2C6", "space_group": "Fmm2", "property": "piezoelectric response", "method": {"name": "r²SCAN, from the Berry phases and stresses of strained cells, the Born charges and the vibrations at Γ, at 0 K", "program": "dft", "known_error": "In our tests of r²SCAN on three crystals like wurtzite, d₃₃ was 2 to 20% from the measured one, and a soft crystal's coefficients, or those whose electrons' and atoms' parts largely cancel, can be much further off."}, "notes": ["The coefficients are the independent ones of one domain, in Voigt's notation, with x along a and y in the plane of a and b. e is for a held strain, and d for a free crystal. Both change sign in the inverted crystal."], "structure": {"cell": {"a": 5.145, "b": 8.849, "c": 9.01}, "sites": [["Ca", "4a", 0, 0, 0], ["B", "8c", 0, 0.2422, 0.336], ["C", "8b", 0.25, 0.25, 0.0841], ["C", "8b", 0.25, 0.25, 0.4234], ["C", "8c", 0, 0.2483, 0.1648]], "relaxed_in": "r²SCAN", "starting_structure": "a calculated one from the Materials Project"}, "values": {"largest_longitudinal_e_C_per_m2": 1.03, "largest_longitudinal_d_pC_per_N": 1.8, "largest_shear_d_pC_per_N": 3.1, "size_of_hydrostatic_d_pC_per_N": 1.7, "largest_longitudinal_g_mV_m_per_N": 12.2, "largest_thickness_coupling_k2_percent": 1.1, "largest_shear_thickness_coupling_k2_percent": 1.6, "largest_clamped_film_e31f_C_per_m2": 0.94, "largest_harvesting_figure_GPa": 5.2, "e_C_per_m2": {"e15": -0.71, "e24": -0.01, "e31": -0.71, "e32": 0.16, "e33": 1.03}, "d_pC_per_N": {"d15": -2.7, "d24": -1.1, "d31": -1.4, "d32": 1.2, "d33": 1.8}, "elastic_constants_GPa": {"C11": 643, "C12": 1.5, "C13": 102, "C22": 131, "C23": 1.8, "C33": 639, "C44": 12.2, "C55": 265, "C66": 17.3}}, "ground_state": {"method": "r²SCAN", "program": "dft", "energy_above_hull_meV_per_atom": 42, "magnetic_order": "none"}, "notes_on_the_results": {"notes": ["The longitudinal e is largest in size along c, at +1.03 C/m². Of that, +1.17 comes from the electrons with the atoms held, and −0.14 from the atoms' shifts, to which the vibration at 1400 cm⁻¹ (82% C and 18% B, by kinetic energy) gives −0.23.", "A plate's most nearly longitudinal thickness vibration has a coupling k² of up to 1.1%, with the plate's normal along c. Along it, the static permittivity with the cell held is 16.6, and the stiffness against stretching is 639 GPa. A shear thickness vibration's k² is up to 1.6%, with the normal along (x, y, z) = (0.50, 0.00, 0.87). Its motion is along (x, y, z) = (0.87, 0.00, −0.50), with an e of 0.83 C/m² in size and a stiffness at zero field of 268 GPa. The static permittivity along that normal is 17.4.", "In a film that its substrate holds in the plane, the transverse coefficient e₃₁,f, which is the charge on its faces for a stretch in the plane, is up to 0.94 C/m² in size, with the film's normal along (x, y, z) = (0.86, 0.00, 0.50). With that normal, e₃₁,f is +0.94 C/m² for a stretch along (x, y, z) = (−0.50, 0.00, 0.86), against +0.08 for one across that. Of the +0.94, +1.29 comes from the electrons with the atoms held, and −0.35 from the atoms' shifts, to which the vibration at 1424 cm⁻¹ (55% C and 45% B, by kinetic energy) gives −0.21. The harvesting figure e₃₁,f²/ε is up to 5.2 GPa, with the normal along (x, y, z) = (0.86, 0.00, 0.51), where the film's relative permittivity is 19.2.", "In size, the largest longitudinal d is 1.8 pC/N, along c. The largest voltage coefficient g of a plate with electrodes on its faces, which is d over the free crystal's permittivity, both along its normal, is 12.2 mV m/N, along c. The largest shear coefficient of any cut is 3.1 pC/N in size, with the field along (x, y, z) = (0.51, 0.00, 0.86), and the shear in a plane that contains the field. The hydrostatic coefficient, which is the polarisation that an equal pressure on all sides gives, is 1.7 pC/N in size. For a field along the polar axis, in whichever sense gives the larger result, the least of the three principal strain coefficients is −1.4 pC/N.", "The remaining notes are on the crystal's structure and ground state.", "At its size, the gap in r²SCAN is typically 20 to 40% too narrow, by our tests, and can be under half the real one."]}, "run_times": {"this_property": ["r²SCAN DFPT Γ-point phonons, permittivity and Born charges with their ground state (9 atoms, 360 k-points, 1,080-point k-mesh for the density and further k-points of its own for the field's response): 4.4 min on 4 vCPUs (Intel Xeon Platinum 8488C).", "r²SCAN single point with Berry-phase polarisation (9 atoms, 9×9×9 k-mesh): 26 s on 4 vCPUs (Intel Xeon).", "r²SCAN single point with Berry-phase polarisation, 6 runs (9 atoms, 9×9×9 k-mesh): 5 to 11 s each on 16 vCPUs, summing to 37 s.", "Together these used 29 vCPU-minutes."]}}